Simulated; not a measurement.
{"material": "amorphous SiO₂/largely crystalline HfO₂ with an oxide layer of 75% Ti and 25% Y", "family": "dipole layers between amorphous silica and largely crystalline hafnia", "design": {"dopant": "Ti", "codopant": "Y", "share": 25}, "added_cations_1e14_per_cm2": {"Ti": 5.44, "Y": 1.81}, "method": "Learned potentials made this structure. NEP89 quenched the two films, and PET-MAD relaxed them, and then, with every mass set to 25 u, melted the middle of the stack at 5000 K, held it at 3200 K for 4.5 ps, cooled it to 1400 K in 9 ps and then to 100 K, and relaxed it. r²SCAN at 500 eV (PAW, Γ point, dipole correction) then relaxed it for up to 12 steps, towards 0.12 eV/Å. Atoms tagged 0 stayed where the potentials put them, and those tagged 2 moved as one body. The undoped stacks' and crystalline oxides' values were calculated beforehand in the DFT code, with the same PAW files. A threshold shift is the vacuum step of a blank, which is the same stack with a layer of HfO₂, less this stack's.", "check_against_measurements": "This method missed its check: for six elements, differences between mean shifts were 0.32 V off, where 0.25 was allowed and predicting no change gives 0.44. That supports a large change's direction, and not its size. The other quantities are unchecked. Measured with Ti alone, in other stacks: about +0.25 V for 1 nm of its oxide (Maeng et al., Applied Physics Letters 96, 082905, 2010). Measured with Y alone, in other stacks: −0.14 V for 0.1 nm of its oxide, and −0.22 V for 0.7 nm (Zheng et al., IEEE Transactions on Electron Devices, 2022).", "limits": "There is no silicon channel, gate metal or fixed charge, and the layer was put at the interface by hand. The potentials have no explicit long-range electrostatics. PET-MAD's energies favour large dipoles more than r²SCAN's do, so it probably exaggerates differences between layers. The slab's free faces can set its gap. The melt's height is fixed by an assumed volume for each oxide, which the added thickness mostly repeats.", "note": "This is one small glass. Its step scatters from glass to glass by 0.6 to 1.2 V, depending on the layer, so only the mean of many is a prediction. A state's shares are as the DFT code divides it among the atoms, and another division would give other shares.", "zero_of_the_shifts": "The blank only adds HfO₂ to HfO₂, which should shift nothing, yet its vacuum step lies 0.26 ± 0.05 V from that of the stack with no layer, for an unknown cause. So the zero of these shifts is unsure by about that much, and those from the blank were mostly more negative than the measured ones. This layer's mean shift is negative from the blank and positive from the stack with no layer, so the calculation doesn't show which way it moves a threshold.", "threshold_shift_of_all_cells_V": {"mean": -0.105, "standard_error": 0.063, "cells": 127, "mean_from_the_stack_with_no_layer": 0.158}, "r2SCAN": {"vacuum_step_hafnia_less_silica_eV": -1.679, "slab_gap_eV": 2.975, "highest_filled_state_shares": {"Si": 0.0, "O": 0.95, "Hf": 0.05, "Ti": 0.0, "Y": 0.0}, "lowest_empty_state_shares": {"Si": 0.0, "O": 0.18, "Hf": 0.03, "Ti": 0.78, "Y": 0.0}, "threshold_shift_V": -0.626, "largest_force_left_eV_per_angstrom": 0.1, "dopants": {"Ti": {"effective_coordination_number": 4.44, "oxygen_bond_angstrom": 1.87, "share_of_its_oxygens_on_Si": 0.43, "share_of_its_oxygens_on_Hf": 0.43}, "Y": {"effective_coordination_number": 5.35, "oxygen_bond_angstrom": 2.293, "share_of_its_oxygens_on_Si": 0.36, "share_of_its_oxygens_on_Hf": 0.45}}, "Si_O_Si_bridges": 41, "oxygens_on_one_Si": 15, "O_O_bonds": 0}, "structure_from_the_learned_potentials": {"cell_angstrom": [10.5, 10.5, 29.0], "elements": "Si O Si Si Si O O Si O O Si O O O O O Si O Si O O O O Si O Si Si O O O O Si O O O Si Si Si O O O Si Si Si Si O Si O O O O O O Si O O Si O O O O O O O O O Si O O Si O O Hf Hf O O O O Hf O Hf O O O O O O O Hf O O O O Hf Hf O O O Hf Hf O O Hf Hf O O O Hf O O O O O O O Hf Hf O Hf O O O O O O O O Hf O Hf O Hf Hf O O Hf O Hf O Hf O Hf Hf O Ti Y O O O O Ti O O O Ti O O O O Y O O Ti O O Ti Ti", "tags": "00010100000110000111010101100011010000111011011010101100001101001110101121222121112211121121222212212221221122112221221111221112121121122122111111111111111111111111111", "positions_angstrom": [[4.517, 4.554, 6.179], [3.075, 4.313, 6.872], [4.161, 9.939, 6.196], [5.413, 4.6, 15.572], [8.043, 7.101, 6.262], [3.974, 0.575, 10.31], [4.951, 3.144, 5.522], [3.866, 0.668, 8.677], [1.1, 3.578, 8.539], [8.564, 9.489, 8.628], [5.426, 1.963, 6.54], [9.353, 0.062, 10.89], [0.937, 5.564, 11.272], [9.339, 2.092, 8.267], [1.422, 2.11, 6.432], [8.844, 5.83, 5.665], [1.598, 0.598, 7.012], [9.177, 3.085, 15.158], [2.276, 5.644, 12.294], [7.76, 8.294, 10.754], [9.036, 8.365, 6.324], [2.092, 0.168, 15.918], [6.899, 2.22, 7.105], [7.786, 7.096, 11.904], [2.257, 0.732, 8.491], [5.246, 5.618, 11.133], [9.007, 9.12, 10.149], [7.51, 6.721, 7.759], [4.508, 1.939, 7.893], [8.569, 0.456, 6.37], [0.631, 7.273, 15.711], [1.06, 8.374, 11.511], [5.689, 4.797, 7.286], [4.655, 1.211, 15.222], [2.621, 10.382, 5.977], [6.006, 6.187, 8.058], [9.541, 4.578, 6.381], [8.461, 1.982, 6.886], [3.712, 5.989, 11.532], [5.62, 6.007, 9.602], [10.333, 8.177, 10.453], [9.264, 9.726, 7.16], [9.171, 2.936, 13.561], [1.662, 1.65, 16.351], [1.624, 3.633, 6.986], [1.44, 1.046, 11.405], [0.0, 0.518, 11.953], [5.227, 0.574, 5.724], [5.559, 4.014, 11.368], [0.638, 4.596, 6.122], [2.21, 9.139, 10.662], [5.017, 7.252, 7.337], [9.783, 1.465, 13.061], [2.768, 0.039, 11.294], [9.304, 4.631, 8.014], [4.519, 5.859, 5.188], [5.155, 7.275, 5.711], [0.322, 10.137, 7.205], [6.279, 6.494, 12.035], [2.419, 3.891, 12.261], [6.736, 7.377, 5.327], [0.052, 1.576, 16.664], [4.384, 8.617, 5.29], [4.37, 9.854, 7.836], [9.814, 9.758, 15.055], [9.744, 3.637, 10.459], [10.009, 4.862, 11.514], [8.979, 3.137, 5.864], [3.228, 10.11, 12.816], [10.008, 3.449, 8.899], [1.717, 7.363, 12.602], [8.778, 5.894, 11.42], [3.754, 2.948, 22.292], [3.449, 3.923, 18.309], [8.997, 1.537, 21.806], [3.756, 1.575, 23.766], [2.007, 4.066, 21.99], [3.457, 5.331, 19.895], [0.255, 2.951, 22.287], [7.275, 2.701, 20.234], [5.306, 9.23, 19.268], [4.117, 2.04, 12.85], [5.503, 1.537, 21.806], [3.752, 6.835, 23.737], [8.887, 5.738, 16.124], [0.142, 7.802, 20.135], [3.883, 7.942, 20.123], [2.009, 9.322, 21.978], [5.423, 6.042, 19.743], [7.656, 0.649, 15.968], [7.255, 4.396, 23.81], [8.932, 3.804, 18.26], [3.751, 4.393, 23.812], [0.258, 8.206, 22.258], [5.503, 5.544, 23.376], [9.003, 4.063, 21.995], [0.441, 5.208, 19.963], [3.76, 9.632, 23.796], [9.007, 0.281, 23.384], [1.859, 6.491, 19.701], [5.502, 4.063, 22.0], [0.257, 4.396, 23.805], [7.257, 8.202, 22.262], [5.414, 2.072, 19.665], [0.254, 6.835, 23.73], [5.5, 6.79, 21.784], [5.559, 7.305, 18.17], [9.089, 2.218, 19.524], [5.512, 9.32, 21.981], [2.007, 6.795, 21.78], [3.86, 0.202, 19.721], [3.504, 2.752, 20.137], [7.252, 1.578, 23.767], [0.259, 9.633, 23.796], [0.256, 1.577, 23.757], [9.121, 5.962, 19.838], [3.759, 8.203, 22.26], [7.252, 6.836, 23.738], [9.334, 9.215, 19.348], [8.274, 7.819, 13.232], [5.841, 6.114, 15.376], [2.013, 2.715, 15.148], [8.999, 6.792, 21.781], [7.261, 9.632, 23.801], [7.27, 5.526, 20.168], [2.08, 5.622, 17.802], [0.498, 10.368, 19.769], [2.006, 5.544, 23.369], [6.618, 3.733, 16.236], [7.252, 2.949, 22.293], [0.401, 2.564, 20.192], [2.302, 6.16, 15.866], [9.004, 5.543, 23.371], [2.526, 5.411, 13.994], [7.647, 3.106, 13.053], [5.51, 0.281, 23.385], [2.01, 1.539, 21.804], [5.796, 0.883, 16.797], [9.007, 9.32, 21.979], [2.01, 0.281, 23.382], [6.341, 0.838, 12.932], [2.015, 1.116, 19.756], [5.51, 7.919, 16.094], [5.039, 3.924, 14.107], [9.236, 7.541, 16.473], [7.773, 9.695, 14.066], [8.812, 0.564, 18.509], [4.709, 2.228, 17.747], [7.635, 8.272, 16.005], [5.368, 4.204, 18.904], [3.107, 3.354, 13.77], [10.063, 4.132, 12.96], [5.042, 9.592, 17.244], [2.157, 2.201, 17.859], [4.772, 0.29, 13.706], [5.601, 9.256, 14.498], [9.977, 9.134, 17.446], [7.287, 8.69, 20.078], [0.449, 9.54, 12.607], [1.505, 9.084, 14.662], [6.317, 0.517, 18.841], [3.406, 7.726, 15.694], [8.435, 4.082, 16.488], [8.914, 7.188, 18.308], [3.96, 4.614, 16.36], [9.386, 0.224, 16.57], [5.874, 2.838, 12.707]]}, "structure_after_r2SCAN": {"cell_angstrom": [10.5, 10.5, 29.0], "elements": "Si O Si Si Si O O Si O O Si O O O O O Si O Si O O O O Si O Si Si O O O O Si O O O Si Si Si O O O Si Si Si Si O Si O O O O O O Si O O Si O O O O O O O O O Si O O Si O O Hf Hf O O O O Hf O Hf O O O O O O O Hf O O O O Hf Hf O O O Hf Hf O O Hf Hf O O O Hf O O O O O O O Hf Hf O Hf O O O O O O O O Hf O Hf O Hf Hf O O Hf O Hf O Hf O Hf Hf O Ti Y O O O O Ti O O O Ti O O O O Y O O Ti O O Ti Ti", "tags": "00010100000110000111010101100011010000111011011010101100001101001110101121222121112211121121222212212221221122112221221111221112121121122122111111111111111111111111111", "positions_angstrom": [[4.517, 4.554, 6.179], [3.075, 4.313, 6.872], [4.161, 9.939, 6.196], [5.594, 4.719, 15.44], [8.043, 7.101, 6.262], [4.02, 0.604, 10.299], [4.951, 3.144, 5.522], [3.866, 0.668, 8.677], [1.1, 3.578, 8.539], [8.564, 9.489, 8.628], [5.426, 1.963, 6.54], [9.389, 0.098, 10.872], [1.022, 5.581, 11.196], [9.339, 2.092, 8.267], [1.422, 2.11, 6.432], [8.844, 5.83, 5.665], [1.598, 0.598, 7.012], [9.333, 3.116, 15.117], [2.351, 5.694, 12.242], [7.81, 8.342, 10.784], [9.036, 8.365, 6.324], [2.27, 0.285, 15.889], [6.899, 2.22, 7.105], [7.865, 7.137, 11.924], [2.257, 0.732, 8.491], [5.325, 5.67, 11.128], [9.042, 9.151, 10.14], [7.51, 6.721, 7.759], [4.508, 1.939, 7.893], [8.569, 0.456, 6.37], [0.798, 7.396, 15.625], [1.11, 8.416, 11.47], [5.689, 4.797, 7.286], [4.818, 1.375, 15.111], [2.621, 10.382, 5.977], [6.006, 6.187, 8.058], [9.541, 4.578, 6.381], [8.461, 1.982, 6.886], [3.793, 6.039, 11.505], [5.664, 6.071, 9.603], [10.39, 8.232, 10.404], [9.264, 9.726, 7.16], [9.274, 3.011, 13.515], [1.849, 1.771, 16.318], [1.624, 3.633, 6.986], [1.496, 1.093, 11.355], [0.059, 0.57, 11.902], [5.227, 0.574, 5.724], [5.648, 4.064, 11.29], [0.638, 4.596, 6.122], [2.287, 9.178, 10.657], [5.017, 7.252, 7.337], [9.858, 1.545, 12.988], [2.822, 0.085, 11.287], [9.304, 4.631, 8.014], [4.519, 5.859, 5.188], [5.155, 7.275, 5.711], [0.322, 10.137, 7.205], [6.364, 6.52, 12.044], [2.488, 3.941, 12.224], [6.736, 7.377, 5.327], [0.256, 1.719, 16.698], [4.384, 8.617, 5.29], [4.37, 9.854, 7.836], [9.988, 9.976, 14.943], [9.762, 3.666, 10.459], [10.086, 4.912, 11.476], [8.979, 3.137, 5.864], [3.288, 10.2, 12.819], [10.008, 3.449, 8.899], [1.76, 7.388, 12.542], [8.867, 5.959, 11.403], [4.062, 3.116, 22.177], [3.717, 4.068, 18.218], [9.305, 1.705, 21.692], [4.064, 1.744, 23.651], [2.315, 4.234, 21.875], [3.75, 5.485, 19.787], [0.563, 3.119, 22.172], [7.592, 2.811, 20.114], [5.57, 9.372, 19.162], [4.233, 2.122, 12.758], [5.811, 1.705, 21.691], [4.06, 7.003, 23.622], [9.048, 5.827, 15.991], [0.453, 7.974, 20.007], [4.166, 8.091, 20.016], [2.317, 9.49, 21.863], [5.729, 6.169, 19.643], [7.806, 0.753, 15.882], [7.563, 4.564, 23.695], [9.186, 3.939, 18.164], [4.059, 4.561, 23.697], [0.566, 8.374, 22.143], [5.811, 5.712, 23.261], [9.311, 4.231, 21.88], [0.742, 5.368, 19.911], [4.068, 9.8, 23.681], [9.315, 0.449, 23.269], [2.152, 6.651, 19.599], [5.81, 4.232, 21.885], [0.565, 4.564, 23.69], [7.565, 8.37, 22.147], [5.717, 2.225, 19.544], [0.562, 7.004, 23.615], [5.808, 6.959, 21.669], [5.832, 7.422, 18.059], [9.407, 2.329, 19.408], [5.82, 9.488, 21.866], [2.315, 6.963, 21.665], [4.144, 0.347, 19.643], [3.806, 2.905, 20.03], [7.56, 1.746, 23.652], [0.567, 9.801, 23.681], [0.564, 1.745, 23.642], [9.41, 6.077, 19.746], [4.067, 8.371, 22.145], [7.56, 7.004, 23.624], [9.606, 9.346, 19.216], [8.372, 7.877, 13.235], [6.013, 6.238, 15.241], [2.156, 2.822, 15.1], [9.307, 6.96, 21.666], [7.569, 9.8, 23.686], [7.565, 5.645, 20.1], [2.32, 5.756, 17.715], [0.756, 10.558, 19.615], [2.314, 5.712, 23.254], [6.804, 3.867, 16.114], [7.56, 3.117, 22.178], [0.704, 2.73, 20.08], [2.473, 6.277, 15.778], [9.312, 5.711, 23.256], [2.654, 5.485, 13.931], [7.754, 3.195, 13.018], [5.818, 0.449, 23.27], [2.318, 1.707, 21.69], [5.947, 0.97, 16.685], [9.315, 9.489, 21.864], [2.318, 0.45, 23.267], [6.455, 0.911, 12.826], [2.305, 1.263, 19.663], [5.699, 8.019, 16.017], [5.18, 4.022, 13.998], [9.411, 7.623, 16.375], [7.938, 9.818, 13.978], [9.013, 0.675, 18.432], [4.96, 2.374, 17.645], [7.818, 8.389, 15.928], [5.656, 4.35, 18.786], [3.242, 3.431, 13.71], [10.169, 4.215, 12.936], [5.187, 9.695, 17.167], [2.422, 2.347, 17.777], [4.902, 0.386, 13.639], [5.769, 9.406, 14.462], [10.147, 9.264, 17.299], [7.577, 8.82, 19.959], [0.516, 9.593, 12.555], [1.65, 9.226, 14.612], [6.555, 0.645, 18.697], [3.583, 7.832, 15.622], [8.615, 4.183, 16.414], [9.191, 7.271, 18.201], [4.158, 4.732, 16.249], [9.557, 0.384, 16.483], [5.992, 2.897, 12.62]]}, "run_times": ["melt and quench of 2 cells with the learned potential PET-MAD, 64 runs (167 atoms): 3,027 to 7,310 s each on 4 vCPUs (AMD EPYC, Intel Xeon).", "r²SCAN relaxation, 128 runs (167 atoms): 113 to 884 s each on 16 vCPUs (AMD EPYC, Intel Xeon).", "HSE06 single point, 4 runs (167 atoms): 478 to 940 s each on 16 vCPUs (AMD EPYC, Intel Xeon)."]}